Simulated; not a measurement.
{"formula": "Al(SO4)F", "space_group": "C2/c", "property": "large polarons", "method": {"name": "r²SCAN, by Fröhlich's model and Feynman's solution of it, from the band masses, the Born charges and the vibrations at Γ", "program": "dft", "known_error": "In our tests on six simple semiconductors and halides, the electrons' coupling lay within 20% of the value that follows from measurements in five (listed by Devreese, arXiv:cond-mat/0004497) and was half of it in CuCl (whose measured phonon we took from memory), and holes, edges of d or f bands and compounds of Pb, Bi or Po weren't tested."}, "notes": ["Masses are in electron masses, at the polar phonons' energy from each band edge, and α is the Fröhlich coupling. The model leaves out short-range forces, which can trap a carrier whatever its α.", "The remaining notes are on the crystal's structure and ground state.", "The gap in r²SCAN is typically 20 to 30% too narrow, by our tests."], "caution": "Some of these results are doubtful; see the notes after them.", "values": {"electron_frohlich_coupling": 2.17, "electron_polaron_binding_meV": 200, "electron_polaron_mass_m_e": 0.82, "hole_frohlich_coupling": 5.58, "hole_polaron_binding_meV": null, "hole_polaron_mass_m_e": null, "mean_longitudinal_polar_phonon_meV": 90}, "structure": {"cell": {"a": 6.549, "b": 7.651, "c": 6.81, "beta": 116.28}, "sites": [["Al", "4a", 0, 0, 0], ["S", "4e", 0, 0.3356, 0.25], ["O", "8f", 0.0803, 0.2257, 0.1201], ["O", "8f", 0.187, 0.448, 0.3962], ["F", "4e", 0, 0.9234, 0.25]], "relaxed_in": "r²SCAN", "starting_structure": "a calculated one from the Open Quantum Materials Database"}, "ground_state": {"method": "r²SCAN", "program": "dft", "energy_above_hull_meV_per_atom": 0, "magnetic_order": "none"}, "notes_on_the_results": {"notes": ["ε∞ is 2.40 and ε₀ is 5.53, and 1/ε∞ − 1/ε₀, as a mean over directions, is 0.235. The longitudinal polar modes that screen most lie between 56 and 160 meV.", "Electrons, at Γ: the conductivity mass is 0.54, and α uses ⟨√m⟩² = 0.54. Summed over the polar modes, α is 2.17, and with a mean phonon of 90 meV the length √(ħ/2mω) is 8.9 Å. The polaron is bound by 200 meV, and its mass is 0.82.", "Holes, at Γ: the conductivity mass is 3.1, and α uses ⟨√m⟩² = 3.6. Summed over the polar modes, α is 5.58, and with a mean phonon of 89 meV the length √(ħ/2mω) is 3.4 Å. The polaron is bound by 552 meV, and its mass is 27. With the band's anisotropy, the coupling is taken to add to the polaron's mass as α = 6.34 would in a round band. By direction and band, the masses run from about 1.9 to 8.9 or more, so one mass stands for them only roughly. The polaron's binding and mass count as no value, since so strongly coupled a carrier may well trap itself and hop, which a large polaron's model doesn't describe.", "The remaining notes are on the crystal's structure and ground state.", "The crystal's relaxation began in space group P-1 with 14 atoms in the primitive cell, and ended within 0.03 Å of the higher symmetry of space group C2/c."]}, "run_times": {"this_property": ["r²SCAN DFPT Γ-point phonons, permittivity and Born charges with their ground state (14 atoms, 72 k-points, further k-points of its own for the field's response): 24 s on 16 vCPUs (AMD EPYC).", "r²SCAN single point with band energies (14 atoms, 72 k-points, bands at 189 k-points): 8 s on 16 vCPUs (AMD EPYC).", "Together these used 8.5 vCPU-minutes."]}}